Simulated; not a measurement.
{"formula": "CsTlTiSe3", "space_group": "C2/m", "property": "refractive index and optical absorption", "method": {"name": "r²SCAN+rVV10 by independent particles, moved to HSE06's gap, without excitons, local fields, phonons or spin–orbit coupling", "program": "dft", "known_error": "In our tests on 54 crystals with direct gaps over 1.2 eV, it missed the refractive index measured below the gap by 3% on average, while Abbe numbers were about a quarter too high, and absorption near the edge was often only half the measured."}, "notes": ["If p, d or f levels of Tl form a band edge, spin–orbit coupling mixes them, which can brighten a weak or forbidden transition, though not one that parity forbids.", "The onsets share the error of HSE06's gap. In our tests on 150 semiconductors to which it gave 1 to 4 eV, HSE06 missed the measured gap by 0.3 eV on average, and was up to about 1 eV too narrow in ionic ones.", "The remaining notes are on the crystal's structure and ground state.", "The gap in r²SCAN+rVV10 is typically 20 to 30% too narrow, by our tests."], "values": {"refractive_index_at_long_wavelengths": 2.37, "electronic_permittivity": 5.63, "refractive_index_at_589_nm": 2.64, "refractive_index_at_589_nm_by_polarisation": {"along b": 2.52, "at 20° from a": 2.55, "at 55° from c": 2.85}, "birefringence_at_long_wavelengths": 0.29, "birefringence_at_589_nm": 0.326, "abbe_number": null, "onset_of_direct_absorption_at_1_per_μm_eV": 2.35, "onset_above_band_gap_eV": 0.17, "onset_of_direct_absorption_at_10_per_μm_eV": 2.52, "direct_absorption_at_589_nm_per_μm": 0, "efficiency_of_an_ideal_solar_cell_0.5_μm_thick_by_direct_absorption_percent": 14.4}, "structure": {"cell": {"a": 13.742, "b": 7.158, "c": 10.118, "beta": 124.74}, "sites": [["Cs", "4i", 0.2011, 0, 0.8303], ["Tl", "4i", 0.3944, 0, 0.6069], ["Ti", "4i", 0.1175, 0, 0.1865], ["Se", "4g", 0, 0.2528, 0], ["Se", "4i", 0.1196, 0, 0.4187], ["Se", "4i", 0.313, 0, 0.2599]], "relaxed_in": "r²SCAN+rVV10", "starting_structure": "a guess, made by putting other elements into another crystal's structure, and relaxing or resizing it with learned potentials"}, "ground_state": {"method": "r²SCAN+rVV10", "program": "dft", "energy_above_hull_meV_per_atom": 25, "magnetic_order": "none"}, "notes_on_the_results": {"notes": ["Every transition is moved up by 0.67 eV, which makes the least direct gap 2.22 eV, as in HSE06. The band gap in HSE06 is 2.18 eV, and without phonons nothing is absorbed between the two.", "The transition across r²SCAN+rVV10's least direct gap, at Γ, is forbidden or nearly so: its Kane energy 2|p|²/m is under 0.01 eV. The first transition at that point whose mean Kane energy is 1 eV or more lies 1.57 eV higher.", "The polarisations' onsets lie close together: their spread, from where one reaches 1 per μm to where all do, is 0.06 eV.", "Up to 9 eV, the mean ε₂, smoothed by 0.1 eV, has peaks of 1.6 at 2.6 eV, 10 at 4.1 eV, 6.8 at 4.9 eV and 7.8 at 5.7 eV.", "The mean index rises by 0.2036 from 656 to 486 nm, for an Abbe number of 8.1, which doesn't count, since the crystal absorbs at or near those wavelengths.", "Sunlight (AM1.5G) offers 10.9 mA/cm² above the band gap of 2.18 eV, of which a film 500 nm thick on a mirror, with no reflection at its front, absorbs 8.3. With only the radiative loss of a perfect absorber with that gap, a film's efficiency would be 14.4%."]}, "run_times": {"this_property": ["HSE06 single point with band energies (12 atoms, 30 k-points, bands at 6 k-points): 33 s on 16 vCPUs (Intel Xeon).", "r²SCAN+rVV10 single point with independent-particle optics (12 atoms, 45 k-points, 163 bands, k·p interpolation between the k-points): 3.7 min on 4 vCPUs (Intel Xeon).", "r²SCAN+rVV10 single point with independent-particle optics (12 atoms, 45 k-points, 1 k-point for the optics, 35 empty bands): 82 s on 4 vCPUs (Intel Xeon).", "Together these used 29 vCPU-minutes."]}}